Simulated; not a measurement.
{"formula": "Y2Co(SO4)2(TeO3)2", "space_group": "P-1", "property": "relaxed structure and formation energy", "method": {"name": "r²SCAN+U (U = 2.3 eV on Co)", "program": "dft", "known_error": "On oxides and halides with a U in our tests, it missed measured formation enthalpies by 0.03 eV per atom and volumes by 1% on average."}, "notes": ["The values with spin–orbit coupling rest on a further run, with no atom moved and the spins started along c. All the others leave it out.", "The hull is built from a list of measured and predicted phases of these elements, in the same method. Most of those were relaxed by a learned potential and then loosely by DFT, which in a few left the potential's cell as it was.", "The energies of the metals with a U, and of O₂, F₂ and Cl₂, each have a shift that is fitted to measured formation enthalpies.", "A label such as O1 counts that element's sites, in the structure's order.", "Our list of phases has no other structure of this formula, so none was compared.", "In our tests on oxides, the gap in r²SCAN with a U missed measured ones by 0.5 eV on average, and was about as often too wide as too narrow.", "r²SCAN+U can choose the wrong magnetic order, or give one to a crystal that really has none."], "caution": "Some of these results are doubtful; see the notes after them.", "structure": {"cell": {"a": 5.264, "b": 7.812, "c": 8.092, "alpha": 64.54, "beta": 72.8, "gamma": 85.85}, "sites": [["Y", "2i", 0.0814, 0.2517, 0.5181], ["Co", "1a", 0, 0, 0], ["Te", "2i", 0.5156, 0.2731, 0.8386], ["S", "2i", 0.233, 0.7548, 0.7488], ["O", "2i", 0.0928, 0.5944, 0.7552], ["O", "2i", 0.1298, 0.7748, 0.9291], ["O", "2i", 0.1795, 0.9254, 0.586], ["O", "2i", 0.2497, 0.5612, 0.3963], ["O", "2i", 0.2525, 0.9226, 0.169], ["O", "2i", 0.2762, 0.1942, 0.749], ["O", "2i", 0.479, 0.2712, 0.2864]], "relaxed_in": "r²SCAN+U (U = 2.3 eV on Co)", "before_relaxation": {"source": "a calculated one from the Materials Cloud three-dimensional crystals database, as copied in the data set Massive Atomic Diversity", "space_group": "P-1", "cell": {"a": 5.259, "b": 7.782, "c": 7.952, "alpha": 62.4, "beta": 73.17, "gamma": 84.66}, "sites": [["Y", "2i", 0.0631, 0.2542, 0.5166], ["Co", "1a", 0, 0, 0], ["Te", "2i", 0.4934, 0.2663, 0.8565], ["S", "2i", 0.2587, 0.7508, 0.7551], ["O", "2i", 0.1414, 0.5813, 0.7598], ["O", "2i", 0.1496, 0.7624, 0.944], ["O", "2i", 0.1802, 0.9227, 0.5903], ["O", "2i", 0.2453, 0.5599, 0.3875], ["O", "2i", 0.2612, 0.9416, 0.1555], ["O", "2i", 0.2632, 0.187, 0.7485], ["O", "2i", 0.4495, 0.262, 0.2814]]}}, "values": {"formation_energy_eV_per_atom": -2.141, "energy_above_hull_meV_per_atom": 0, "band_gap_eV": 3.66, "gap_is_direct": false, "least_direct_gap_eV": 3.72, "density_g_per_cm3": 4.52, "volume_Å3_per_atom": 13.64, "magnetic_order": "ferromagnetic", "kind_of_order_is_decided_in_this_method": false, "net_moment_μB_per_formula_unit": 3.0, "formation_energy_with_spin_orbit_eV_per_atom": -2.136, "band_gap_with_spin_orbit_eV": 3.65, "dimensions_of_bonding": 3, "is_polar": false, "nearest_neighbours_Å": {"S–O": 1.47, "Te–O": 1.88, "Co–O": 2.06, "Y–O": 2.26}, "neighbours": {"Y": "8 O at 2.26 to 2.54 Å", "Co": "6 O (2 at 2.06, 2 at 2.09 and 2 at 2.11 Å) [CoO₆ octahedron, angles 84 to 96°]", "Te": "3 O (2 at 1.88 and 1 at 1.90 Å) [TeO₃ trigonal pyramid]", "S": "4 O (3 at 1.47 and 1 at 1.50 Å)", "O1 and O7": "1 S at 1.47 Å and 1 Y at 2.32 to 2.43 Å", "O2": "1 S at 1.47 Å and 1 Co at 2.09 Å (S–O–Co 135°)", "O3": "1 S at 1.50 Å and 2 Y at 2.42 and 2.54 Å", "O4": "1 Te at 1.88 Å and 2 Y at 2.31 and 2.33 Å", "O5 and O6": "1 Te at 1.88 to 1.90 Å, 1 Co at 2.06 to 2.11 Å and 1 Y at 2.26 to 2.47 Å"}, "shortest_distances_of_other_pairs_Å": {"Y–Co": 3.43, "Y–Y": 3.82}, "lowest_mixture_of_other_formulas": [{"formula": "Co2Te3O8", "space_group": "C2/c", "share_of_atoms": 0.309, "formation_energy_eV_per_atom": -1.256, "structure_is_from": "the Materials Project"}, {"formula": "Y2(SO4)3", "space_group": "Pbcn", "share_of_atoms": 0.304, "formation_energy_eV_per_atom": -2.426, "structure_is_from": "the Materials Project"}, {"formula": "Y4(Te4O10)(SO4)4", "space_group": "P-1", "share_of_atoms": 0.226, "formation_energy_eV_per_atom": -2.203, "structure_is_by_analogy": true}, {"formula": "Y2O2(SO4)", "space_group": "C2/c", "share_of_atoms": 0.161, "formation_energy_eV_per_atom": -3.05, "structure_is_by_analogy": true}], "energy_above_that_mixture_meV_per_atom": -27}, "notes_on_the_results": {"notes": ["DFT reaches this structure both by itself and after a learned potential has taken the relaxation's first steps. No distortion of lower symmetry was looked for, except any that an order of spins or orbitals brings, so the crystal may be unstable against one.", "Another state ties with parallel spins, which are shown by convention.", "The lowest orders that were compared lie within 1 meV per magnetic atom of each other, so in this method the crystal would order only below about 10 K, if at all, unless other pairs of spins couple more strongly.", "The formation energy is relative to hcp Y (ferromagnetic in r²SCAN+U, unlike the real metal; the moments lower it by about 40 meV per atom), Co's fitted energy, trigonal Te, orthorhombic S₈ and O₂'s fitted energy.", "The magnetic order is undecided, since the lowest states are too close to rank with confidence.", "The gap depends on the order: in r²SCAN+U and on the same k-points, another state, with opposed spins and no net moment, has a gap that is 0.05 eV wider.", "Occupations of the d shells' natural orbitals, out of 1 for each spin, with U = 2.3 eV on Co: Co, majority 1.00 × 3, 0.99 × 2 and minority 0.99 × 2, 0.13, 0.10, 0.04.", "The electrons with a U may settle in several states, and this is the lowest that a search found in this cell.", "The band gap is indirect, from the zone-boundary point k = (0.5, 0, 0.5) to Γ. Both edges of the gap belong to the minority spin. The least direct gap within one spin lies at the zone-boundary point k = (0.5, 0, 0.5). Here k is in the reciprocal axes of the conventional cell."]}, "run_times": {"relaxation_and_ground_state": ["The learned potential PET-OMat, first guess at the structure, which DFT may not use (21 atoms): 14 s on 4 vCPUs (Intel Xeon).", "r²SCAN+U single point, 23 runs (spin-polarised): from 10 s (21 atoms, 48 k-points, light settings) to 2.4 min (21 atoms, 45 k-points) on 16 vCPUs, summing to 14 min.", "r²SCAN+U single point, 3 runs (21 atoms, light settings): from 32 s (45 k-points) to 43 s (24 k-points, spin-polarised) on 4 vCPUs, summing to 1.9 min.", "r²SCAN+U search for the lowest filling of the orbitals, 4 runs (21 atoms, 12 k-points, spin-polarised, light settings): 22 s to 5.9 min each on 4 vCPUs, summing to 12 min.", "r²SCAN+U relaxation, 3 runs (21 atoms, spin-polarised): from 3.0 min (45 k-points, 8 steps) to 7.1 min (45 k-points, 14 steps) on 16 vCPUs (Intel Xeon), summing to 13 min.", "r²SCAN+U single point with band energies, 2 runs (21 atoms, 160 k-points, spin-polarised): 64 s (bands at 31 k-points) and 72 s (bands at 151 k-points) on 16 vCPUs (AMD EPYC).", "r²SCAN+U+SOC single point with band energies (21 atoms, 36 k-points, bands at 18 k-points): 3.7 min on 16 vCPUs (AMD EPYC).", "Together these used 9.8 vCPU-hours."]}}